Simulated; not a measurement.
{"material": "amorphous Al₀.₇Zr₀.₃O₁.₂N₀.₃ on 4H-SiC", "family": "amorphous insulators on GaN and silicon carbide", "design": {"channel": "4H-SiC", "host": "Al", "guest": "Zr", "share": 0.3, "nitrogen": 0.2}, "what": "one cell of amorphous Al₀.₇Zr₀.₃O₁.₂N₀.₃", "formula": "Al32Zr14N14O55", "method": "Quenched from the melt with the learned potential PET-MAD, which also gave the vibrations, and relaxed with its cell in r²SCAN (our DFT code). The gap with vibrations is from one snapshot, so its difference from the gap at rest is noisy. A gap is at Γ. It passes over one filled level for every 20 anions, and up to as many empty ones that are spread over fewer than ten atoms. The optical permittivity is from r²SCAN in VASP.", "check_against_measurements": {"summary": "Barriers for holes were compared with 18 photoemission values from three groups, mostly of simple oxides on GaN. A change of insulator within one group's values was 0.63 eV off, against 1.03 eV for predicting no change, but among the metal oxides alone it was hardly better than predicting no change. Barriers for electrons failed the same check (1.6 eV off, no better than no change), and oxynitrides, the interface's own dipole and the other properties are unchecked.", "properties": {"barrier for holes": {"bar": "missed, with an error in a change of 0.63 eV, where 0.5 was allowed and predicting no change gives 1.03", "least_change_taken_as_resolved": "0.65 eV"}}, "failed": {"barrier for electrons": "an error in a change of 1.63 eV, against a bar of 0.50 and 1.60 for predicting no change"}}, "known_limit": "Against 12 measured cases on GaN and SiC, ten of this method's conduction edges were within about 0.8 eV, as often high as low. MgO's was about 3 eV too low, and that of an oxide of Al and Ti 1.5 eV too high. So a change in the barrier for electrons between insulators was no better than predicting none.", "caveats": ["By our own rule, a cell is partly crystallised if its cations' strongest Bragg peak is over half a perfect crystal's. Glassy ones have 0.15 to 0.4 of it, and some lie between.", "The hybrid's gaps of these glasses can miss those of real films by about 2 eV either way. Silica's is 9.9 eV against a measured 8.9 (Afanas'ev and Stesmans, 2000), and MgO's barriers on GaN are 2.3 eV for holes and 0.1 for electrons, against a measured 1.2 and 2.8 (Supardan and colleagues, 2019)."], "quench_ps": 13.8, "partly_crystallised": false, "density_g_cm3": 3.799, "optical_permittivity_zz": 3.702, "gap_ev": {"r2scan": 3.792, "hse06": 4.714, "dielectric_dependent_pbe0": 5.634, "dielectric_dependent_pbe0_with_vibrations": 5.455}, "cations": {"Al": {"anions_around": 4.281, "median_bond_angstrom": 1.82}, "Zr": {"anions_around": 6.357, "median_bond_angstrom": 2.173}}, "largest_force_left_ev_angstrom": 0.018, "structure_from_learned_potential": {"lattice_angstrom": [[11.204, 0.0, 0.0], [0.0, 11.204, 0.0], [0.0, 0.0, 11.204]], "sites_fractional": [["O", 0.0435, 0.5787, 0.3383], ["O", 0.7198, 0.3149, 0.225], ["O", 0.8087, 0.1045, 0.8188], ["O", 0.9305, 0.7757, 0.0467], ["Al", 0.9439, 0.4535, 0.33], ["O", 0.7202, 0.8519, 0.6713], ["O", 0.5856, 0.2668, 0.8418], ["Al", 0.7821, 0.8131, 0.1038], ["Zr", 0.8515, 0.379, 0.0903], ["Al", 0.9573, 0.1106, 0.7373], ["N", 0.4501, 0.9702, 0.7608], ["Al", 0.9508, 0.6544, 0.9383], ["Al", 0.2923, 0.8247, 0.0445], ["O", 0.3753, 0.2879, 0.7029], ["Al", 0.6215, 0.1111, 0.5024], ["O", 0.0749, 0.9631, 0.1983], ["Al", 0.1934, 0.285, 0.4037], ["Zr", 0.5117, 0.8779, 0.9211], ["Al", 0.4167, 0.2862, 0.8595], ["Al", 0.5514, 0.8654, 0.6781], ["O", 0.4848, 0.0304, 0.4754], ["N", 0.9624, 0.738, 0.5654], ["O", 0.7583, 0.3419, 0.6881], ["O", 0.5103, 0.5735, 0.1099], ["Al", 0.3221, 0.1485, 0.0329], ["Al", 0.8396, 0.9695, 0.3413], ["O", 0.4606, 0.4296, 0.4823], ["N", 0.841, 0.7538, 0.35], ["O", 0.4474, 0.4543, 0.9118], ["N", 0.0826, 0.6549, 0.8287], ["O", 0.0242, 0.5014, 0.6681], ["Al", 0.7706, 0.2743, 0.3652], ["O", 0.6648, 0.0929, 0.651], ["Zr", 0.5959, 0.2372, 0.1111], ["Zr", 0.2835, 0.0405, 0.7283], ["O", 0.1152, 0.1643, 0.3317], ["Zr", 0.779, 0.0426, 0.9912], ["Al", 0.3329, 0.062, 0.4355], ["N", 0.556, 0.7491, 0.7927], ["O", 0.9766, 0.2676, 0.7754], ["O", 0.7062, 0.8686, 0.9729], ["N", 0.7198, 0.9715, 0.4586], ["O", 0.9001, 0.1542, 0.5856], ["O", 0.1893, 0.8742, 0.7152], ["Al", 0.6061, 0.4285, 0.8506], ["Zr", 0.1122, 0.2473, 0.8975], ["O", 0.9375, 0.9603, 0.6793], ["O", 0.805, 0.9474, 0.1836], ["N", 0.4559, 0.8152, 0.0813], ["N", 0.5578, 0.8427, 0.2817], ["Zr", 0.4766, 0.976, 0.1895], ["Zr", 0.9384, 0.3486, 0.614], ["Al", 0.7559, 0.6279, 0.2835], ["Zr", 0.4302, 0.6141, 0.8134], ["O", 0.1088, 0.0926, 0.787], ["Zr", 0.226, 0.5758, 0.2648], ["O", 0.8596, 0.6934, 0.8137], ["O", 0.6618, 0.577, 0.8867], ["O", 0.7054, 0.6802, 0.1386], ["O", 0.7468, 0.6063, 0.634], ["Al", 0.1555, 0.5182, 0.7659], ["Al", 0.6514, 0.5649, 0.0425], ["O", 0.3031, 0.1652, 0.8757], ["Al", 0.406, 0.4234, 0.6342], ["O", 0.3993, 0.6325, 0.3077], ["O", 0.2725, 0.5003, 0.1205], ["N", 0.5471, 0.481, 0.6984], ["O", 0.3136, 0.9713, 0.3092], ["O", 0.0793, 0.2739, 0.5154], ["N", 0.8522, 0.3928, 0.4538], ["O", 0.7659, 0.2067, 0.0414], ["O", 0.223, 0.4289, 0.3605], ["O", 0.9827, 0.274, 0.021], ["Al", 0.9919, 0.7124, 0.4039], ["Al", 0.7895, 0.9884, 0.6186], ["Al", 0.4987, 0.5201, 0.3567], ["Al", 0.7078, 0.6854, 0.7747], ["N", 0.3332, 0.7435, 0.8982], ["O", 0.3009, 0.5387, 0.6947], ["Al", 0.184, 0.7809, 0.8421], ["Zr", 0.6596, 0.4468, 0.5545], ["O", 0.1828, 0.3981, 0.8583], ["Al", 0.4134, 0.4378, 0.0899], ["O", 0.842, 0.5142, 0.2264], ["Al", 0.5664, 0.9012, 0.4262], ["O", 0.1489, 0.8663, 0.9715], ["O", 0.8685, 0.1432, 0.3348], ["O", 0.9568, 0.0371, 0.0195], ["Al", 0.4941, 0.7133, 0.1987], ["Zr", 0.0298, 0.162, 0.1684], ["O", 0.5474, 0.7953, 0.5372], ["Al", 0.028, 0.903, 0.0608], ["O", 0.5149, 0.1521, 0.2572], ["N", 0.4253, 0.275, 0.0391], ["Zr", 0.0692, 0.8886, 0.5715], ["O", 0.5857, 0.0533, 0.0487], ["O", 0.3387, 0.9953, 0.0564], ["O", 0.2321, 0.0316, 0.5512], ["O", 0.9787, 0.3338, 0.2328], ["Al", 0.1845, 0.8832, 0.2787], ["O", 0.1779, 0.1848, 0.0763], ["O", 0.1267, 0.8022, 0.4013], ["O", 0.9784, 0.9818, 0.4381], ["Al", 0.4825, 0.2781, 0.364], ["Al", 0.9925, 0.1439, 0.4463], ["Al", 0.966, 0.6506, 0.7016], ["O", 0.4789, 0.3953, 0.2526], ["O", 0.6656, 0.4084, 0.0209], ["O", 0.3395, 0.2189, 0.4159], ["Zr", 0.738, 0.7365, 0.5092], ["O", 0.2243, 0.7649, 0.18], ["N", 0.6474, 0.5826, 0.4016], ["N", 0.6278, 0.2631, 0.4532], ["O", 0.896, 0.522, 0.9949], ["Al", 0.7018, 0.2072, 0.7524]]}, "structure_after_r2scan": {"lattice_angstrom": [[11.066, -0.21, 0.354], [-0.21, 11.065, -0.323], [0.354, -0.323, 11.508]], "sites_fractional": [["O", 0.0502, 0.5804, 0.3458], ["O", 0.7351, 0.3075, 0.2381], ["O", 0.808, 0.1104, 0.8231], ["O", 0.9206, 0.7784, 0.0436], ["Al", 0.9433, 0.4578, 0.3358], ["O", 0.7236, 0.8639, 0.6636], ["O", 0.5846, 0.2719, 0.8353], ["Al", 0.7703, 0.8162, 0.1033], ["Zr", 0.847, 0.3817, 0.1031], ["Al", 0.9596, 0.1185, 0.7372], ["N", 0.4481, 0.9679, 0.7669], ["Al", 0.9373, 0.6576, 0.9333], ["Al", 0.2879, 0.8186, 0.0444], ["O", 0.3767, 0.27, 0.701], ["Al", 0.6192, 0.1069, 0.5087], ["O", 0.064, 0.9606, 0.2033], ["Al", 0.1984, 0.2871, 0.3995], ["Zr", 0.5102, 0.884, 0.9279], ["Al", 0.4209, 0.2837, 0.8569], ["Al", 0.5548, 0.8634, 0.6832], ["O", 0.4799, 0.0253, 0.4785], ["N", 0.9664, 0.7378, 0.5678], ["O", 0.7559, 0.35, 0.7042], ["O", 0.5139, 0.5695, 0.0818], ["Al", 0.3212, 0.1466, 0.0322], ["Al", 0.8446, 0.9509, 0.3412], ["O", 0.4577, 0.4259, 0.4801], ["N", 0.8482, 0.7632, 0.3573], ["O", 0.4227, 0.4467, 0.8971], ["N", 0.0767, 0.6578, 0.8282], ["O", 0.0292, 0.5043, 0.6636], ["Al", 0.7768, 0.2644, 0.3697], ["O", 0.6646, 0.095, 0.6504], ["Zr", 0.5887, 0.2476, 0.1261], ["Zr", 0.2931, 0.046, 0.728], ["O", 0.1181, 0.1669, 0.3248], ["Zr", 0.7785, 0.0441, 0.9891], ["Al", 0.333, 0.0612, 0.4386], ["N", 0.562, 0.7482, 0.7939], ["O", 0.9824, 0.2773, 0.7702], ["O", 0.7046, 0.8637, 0.9773], ["N", 0.7181, 0.9706, 0.4563], ["O", 0.8932, 0.155, 0.5885], ["O", 0.1879, 0.8757, 0.719], ["Al", 0.6306, 0.4205, 0.7922], ["Zr", 0.1121, 0.2516, 0.9019], ["O", 0.938, 0.9686, 0.6754], ["O", 0.8023, 0.9439, 0.1912], ["N", 0.4541, 0.8099, 0.0785], ["N", 0.5492, 0.8442, 0.2777], ["Zr", 0.472, 0.9728, 0.1931], ["Zr", 0.9377, 0.3501, 0.6162], ["Al", 0.7589, 0.6368, 0.2846], ["Zr", 0.429, 0.6079, 0.8142], ["O", 0.1077, 0.0989, 0.7867], ["Zr", 0.2317, 0.5745, 0.2627], ["O", 0.8558, 0.6942, 0.811], ["O", 0.6594, 0.5567, 0.874], ["O", 0.6959, 0.6791, 0.149], ["O", 0.7467, 0.6062, 0.6298], ["Al", 0.1508, 0.5181, 0.7662], ["Al", 0.6739, 0.5548, 0.0285], ["O", 0.3023, 0.1663, 0.8802], ["Al", 0.4019, 0.4089, 0.6321], ["O", 0.4112, 0.6244, 0.2951], ["O", 0.269, 0.4962, 0.1154], ["N", 0.5432, 0.4779, 0.6823], ["O", 0.3072, 0.9777, 0.3078], ["O", 0.08, 0.2739, 0.5133], ["N", 0.852, 0.3934, 0.4609], ["O", 0.7607, 0.2057, 0.0502], ["O", 0.2331, 0.4296, 0.3541], ["O", 0.9799, 0.2812, 0.0241], ["Al", 0.997, 0.7175, 0.4091], ["Al", 0.7979, 0.9998, 0.603], ["Al", 0.4988, 0.5174, 0.3565], ["Al", 0.7063, 0.6754, 0.7744], ["N", 0.3298, 0.7423, 0.8944], ["O", 0.3005, 0.5282, 0.694], ["Al", 0.1848, 0.7863, 0.8426], ["Zr", 0.6604, 0.4513, 0.5336], ["O", 0.17, 0.4096, 0.8639], ["Al", 0.4082, 0.4436, 0.0556], ["O", 0.8531, 0.5227, 0.2353], ["Al", 0.5642, 0.8927, 0.4249], ["O", 0.1486, 0.8669, 0.9779], ["O", 0.8777, 0.139, 0.3388], ["O", 0.9553, 0.0394, 0.0262], ["Al", 0.506, 0.7071, 0.1821], ["Zr", 0.0243, 0.1668, 0.1736], ["O", 0.5484, 0.7945, 0.5399], ["Al", 0.0215, 0.9058, 0.0652], ["O", 0.5139, 0.1482, 0.2642], ["N", 0.4293, 0.2759, 0.0396], ["Zr", 0.0767, 0.8958, 0.5767], ["O", 0.5829, 0.0502, 0.0455], ["O", 0.3424, 0.9929, 0.0547], ["O", 0.2323, 0.0281, 0.5558], ["O", 0.9835, 0.3385, 0.236], ["Al", 0.1758, 0.8879, 0.2759], ["O", 0.1734, 0.186, 0.0735], ["O", 0.1312, 0.8122, 0.4029], ["O", 0.9763, 0.9802, 0.4462], ["Al", 0.4877, 0.2766, 0.3744], ["Al", 0.9954, 0.1411, 0.4434], ["Al", 0.9712, 0.6558, 0.6994], ["O", 0.5038, 0.384, 0.2634], ["O", 0.6706, 0.4032, 0.0543], ["O", 0.338, 0.2193, 0.4247], ["Zr", 0.7416, 0.7412, 0.5176], ["O", 0.218, 0.7629, 0.1792], ["N", 0.6498, 0.5849, 0.4045], ["N", 0.6286, 0.2585, 0.4593], ["O", 0.8512, 0.5405, 0.0004], ["Al", 0.7059, 0.2019, 0.7566]]}, "run_times": ["r²SCAN and HSE06 on the channel's crystal in our DFT code (8 atoms): 8 s on 16 vCPUs (Intel Xeon).", "melt, quench and vibrations of the glass with PET-MAD, 6 runs (115 atoms): 2,243 to 3,361 s each on 4 vCPUs (AMD EPYC).", "r²SCAN relaxation of the glass in our DFT code, 6 runs (115 atoms): 124 to 427 s each on 16 vCPUs (AMD EPYC).", "levels of the glass in our DFT code, once with HSE06 and twice with dielectric-dependent PBE0, 6 runs (115 atoms): 169 to 324 s each on 16 vCPUs (AMD EPYC, Intel Xeon).", "melt and quench of the insulator on the channel with PET-MAD, 10 runs (289 atoms): 1,290 to 4,561 s each on 16 vCPUs (AMD EPYC).", "r²SCAN relaxation of the stack in our DFT code, 10 runs (385 atoms): 181 to 527 s each on 16 vCPUs (AMD EPYC, Intel Xeon)."]}